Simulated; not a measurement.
{"formula": "Zn4In2Ga5", "space_group": "P-1", "property": "relaxed structure and formation energy", "method": {"name": "r²SCAN", "program": "dft", "known_error": "On alloys and other crystals with few anions or none in our tests, it missed measured formation enthalpies by 0.05 eV per atom and volumes by 1.5% on average. Its competing phases and elements may have used any of our builds. Put on one zero, their energies agreed within 0.13 meV per atom in nine of ten, but about one magnetic run in fifty ended in another state."}, "notes": ["DFT took every step of the relaxation. No distortion of lower symmetry was looked for, except any that an order of spins or orbitals brings, so the crystal may be unstable against one.", "The hull is built from a list of measured and predicted phases of these elements, in the same method. Most of those were relaxed by a learned potential and then loosely by DFT, which in a few left the potential's cell as it was.", "The states at the Fermi level are averaged over about 0.1 eV.", "A label such as Zn1 counts that element's sites, in the structure's order.", "The formation energy is relative to hcp Zn, tetragonal In and α-Ga.", "Our list of phases has no other structure of this formula, so none was compared."], "caution": "Some of these results are doubtful; see the notes after them.", "structure": {"cell": {"a": 5.736, "b": 6.058, "c": 7.243, "alpha": 80.38, "beta": 121.76, "gamma": 104.46}, "sites": [["Zn", "2i", 0.3131, 0.3337, 0.5091], ["Zn", "2i", 0.4904, 0.042, 0.8131], ["In", "2i", 0.1501, 0.7905, 0.4211], ["Ga", "1a", 0, 0, 0], ["Ga", "2i", 0.152, 0.6802, 0.8537], ["Ga", "2i", 0.3727, 0.3882, 0.1568]], "relaxed_in": "r²SCAN", "before_relaxation": {"source": "a calculated one from the Alexandria database", "space_group": "P-1", "cell": {"a": 5.373, "b": 6.518, "c": 6.707, "alpha": 96.18, "beta": 111.09, "gamma": 100.25}, "sites": [["Zn", "2i", 0.3069, 0.3476, 0.5229], ["Zn", "2i", 0.4165, 0.1055, 0.8368], ["In", "2i", 0.188, 0.8375, 0.4014], ["Ga", "1a", 0, 0, 0], ["Ga", "2i", 0.196, 0.6612, 0.7903], ["Ga", "2i", 0.2726, 0.4242, 0.1113]]}}, "values": {"formation_energy_eV_per_atom": 0.069, "energy_above_hull_meV_per_atom": 72, "cohesive_energy_eV_per_atom": 2.19, "band_gap_eV": 0.0, "states_at_fermi_level_per_eV_per_atom": 0.32, "unenhanced_sommerfeld_coefficient_mJ_per_K2_per_mol_of_atoms": 0.75, "density_g_per_cm3": 6.74, "volume_Å3_per_atom": 18.82, "magnetic_order": "none", "dimensions_of_bonding": 3, "is_polar": false, "nearest_neighbours_Å": {"Zn–Zn": 2.5, "Ga–Ga": 2.54, "Zn–Ga": 2.56, "In–Ga": 2.85}, "neighbours": {"Zn1": "2 Zn at 2.50 and 2.59 Å, 3 Ga (1 at 2.57, 1 at 2.68 and 1 at 2.70 Å) and 4 In at 2.86 to 3.26 Å", "Zn2": "2 Zn at 2.50 and 2.62 Å, 4 Ga at 2.56 to 2.85 Å and 3 In (1 at 2.88, 1 at 3.20 and 1 at 3.48 Å) [1 more Ga at 3.36 Å]", "In": "4 Ga (1 at 2.85, 2 at 3.09 and 1 at 3.30 Å) and 7 Zn at 2.86 to 3.48 Å", "Ga1": "2 Zn at 2.56 Å, 4 Ga (2 at 2.69 and 2 at 2.85 Å) and 2 In at 2.85 Å", "Ga2": "4 Ga (1 at 2.54 and 3 at 2.85 to 2.90 Å), 3 Zn (1 at 2.57, 1 at 2.63 and 1 at 2.70 Å) and 2 In at 3.09 and 3.30 Å", "Ga3": "5 Ga (4 at 2.54 to 2.90 and 1 at 3.26 Å), 3 Zn (1 at 2.68, 1 at 2.70 and 1 at 2.85 Å) and 1 In at 3.09 Å"}, "shortest_distances_of_other_pairs_Å": {"In–In": 3.79}, "lowest_mixture_of_other_formulas": [{"formula": "Ga", "share_of_atoms": 0.455}, {"formula": "ZnIn2", "space_group": "Fm-3m", "share_of_atoms": 0.273, "formation_energy_eV_per_atom": -0.011, "structure_is_from": "Alexandria"}, {"formula": "Zn", "share_of_atoms": 0.273}], "energy_above_that_mixture_meV_per_atom": 72}, "notes_on_the_results": {"notes": ["The crystal's relaxation moved far from the starting structure.", "Started from a learned potential's guess instead, DFT relaxes the crystal into another form, which isn't clearly lower.", "No lower state came from starting with parallel spins."]}, "run_times": {"relaxation_and_ground_state": ["The learned potential PET-MAD, first guess at the structure, which DFT may not use (11 atoms): 14 s on 4 vCPUs (AMD EPYC).", "r²SCAN single point, 2 runs (11 atoms, 48 k-points, spin-polarised): 18 to 22 s each on 4 vCPUs (AMD EPYC).", "r²SCAN single point, 8 runs (11 atoms): from 4 s (175 k-points, light settings) to 18 s (490 k-points) on 16 vCPUs (AMD EPYC), summing to 93 s.", "r²SCAN relaxation, 7 runs (11 atoms): from 11 s (80 k-points, 6 steps) to 89 s (210 k-points, 24 steps) on 16 vCPUs (AMD EPYC), summing to 4.4 min.", "r²SCAN single point with band energies (11 atoms, 240 k-points, bands at 583 k-points): 24 s on 16 vCPUs (AMD EPYC).", "Together these used 1.8 vCPU-hours."]}}